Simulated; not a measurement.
{"material": "amorphous Hf₇₂Si₂₈ oxynitride with 11% N", "family": "amorphous high-κ oxides", "design": {"base": "Hf", "second": "Si", "second_percent": 28, "third": null, "third_percent": 0, "fourth": null, "fourth_percent": 0, "nitrogen": 11}, "nominal_atomic_percent": {"Hf": 24.86, "N": 7.2, "O": 58.27, "Si": 9.67}, "method": "One cell of this glass, which learned potentials quenched from the melt and DFT then relaxed. One cell's values scatter about the glass's. Springs kept the hot anions from pairing. So fast a quench leaves more disorder than a real glass has, and the composition may really crystallise or unmix. VASP then calculated the cells in r²SCAN+rVV10 at one k-point, without spin. A cell counts as relaxed if no force is over 0.15 eV/Å. A learned potential proposes how the ions follow a strain or a field, and directions in which it slides are pinned. That can leave one cell's modulus a fifth too high. The moduli are Voigt's averages, an upper bound. Neighbours are counted within 1.32 times the cation's usual distance to its three nearest anions, and their means are over the cations. The mean bond length averages each kind of bond's median. The formation energy is from the elements' crystals and molecules, whose runs had their own cutoff and k-meshes, with no correction. The electrons' responses are plain r²SCAN's. The spectrum is of independent electrons on a finer mesh, with the empty bands raised by HSE06's shift. Tauc's line is fitted where α is 30,000 to 200,000 per cm, and no gap is given where it ends well below the cells' lowest transitions. The index is at 633 nm, from ε∞ in a finite field, with that spectrum's dispersion.", "check_against_measurements": {"summary": "Against measurements on dense films and bulk glasses of oxides and oxynitrides, this method's mean error, and its root-mean-square error in a change, were: density 1% low and 5% (45 cases); Young's modulus 18% low and 21% (29 cases); index 1% high and 3% (34 cases); dielectric constant κ 3% low and 37% (76 cases); Tauc gap 13% low and 23% (31 cases, and 1 with no value). Over amorphous materials of all sorts, they were 1% high and 2% for 50 bond lengths, and 1% high and 13% for 53 coordination numbers. No formation energy or thermal conductivity was compared.", "properties": {"density": {"bar": "met", "least_change_taken_as_resolved": "12%"}, "Young's modulus": {"bar": "missed, with an error in a change of 21% (23% among films), against a bar of 11% and 64% for predicting no change", "least_change_taken_as_resolved": "26%"}, "refractive index": {"bar": "missed, with an error in a change of 4.1% among films, against a bar of 3.5% and 19% for predicting no change", "least_change_taken_as_resolved": "7%"}, "dielectric constant κ": {"bar": "missed, with an error in a change of 37% (45% among films), against a bar of 15% and 90% for predicting no change", "least_change_taken_as_resolved": "57%"}, "Tauc gap": {"bar": "missed, with an error in a change of 23%, against a bar of 9% and 39% for predicting no change", "least_change_taken_as_resolved": "26%"}, "mean bond length": {"bar": "missed, with an error in a change of 2.7% among films, against a bar of 2% and 22% for predicting no change", "least_change_taken_as_resolved": "4%"}, "mean coordination number": {"bar": "missed, with an error in a change of 13% (15% among films), against a bar of 10% and 69% for predicting no change", "least_change_taken_as_resolved": "17%"}}}, "atoms_in_the_cell": {"Hf": 26, "N": 8, "O": 60, "Si": 10}, "density_g_per_cm3": 7.625, "youngs_modulus_gpa": 122.79, "mean_coordination": 5.667, "mean_bond_length_angstrom": 2.023, "formation_energy_ev_per_atom": -3.228, "static_dielectric_constant": 14.481, "refractive_index": 2.027, "tauc_gap_ev": 4.427, "bulk_modulus_gpa": 100.802, "shear_modulus_gpa": 47.337, "electronic_dielectric_constant": 3.975, "hse06_gap_between_levels_at_gamma_ev": 4.494, "failures": [], "structure_from_the_learned_potential": {"cubic_cell_side_angstrom": 10.932, "positions_angstrom": {"Hf": [[2.475, 0.311, 6.163], [6.202, 0.942, 5.218], [0.957, 5.994, 9.043], [8.693, 0.35, 10.287], [7.408, 3.657, 8.33], [9.288, 2.017, 2.262], [10.908, 3.092, 10.407], [4.61, 10.667, 2.129], [10.43, 8.604, 10.901], [10.638, 6.109, 5.466], [4.328, 2.969, 6.857], [6.281, 2.424, 0.327], [2.709, 8.226, 0.865], [1.088, 3.003, 4.354], [7.656, 10.0, 2.395], [5.715, 8.732, 10.186], [0.292, 5.352, 1.437], [5.658, 5.738, 0.739], [3.012, 0.485, 9.91], [8.446, 5.873, 10.569], [10.203, 10.74, 5.07], [2.968, 3.727, 10.005], [1.526, 10.873, 2.493], [6.079, 0.644, 8.397], [2.633, 8.608, 4.468], [10.583, 3.009, 7.338]], "N": [[3.165, 9.275, 2.637], [1.19, 10.219, 4.55], [6.289, 2.392, 7.094], [7.356, 1.876, 9.514], [3.496, 9.448, 6.008], [1.58, 4.499, 0.245], [1.884, 0.024, 8.134], [6.099, 10.747, 3.563]], "O": [[7.869, 8.465, 7.693], [0.967, 4.944, 3.495], [9.728, 3.29, 3.964], [10.045, 3.735, 1.346], [5.984, 9.657, 1.076], [7.079, 7.32, 10.836], [10.438, 10.174, 6.974], [8.88, 9.65, 0.653], [1.781, 2.039, 10.329], [1.262, 7.538, 10.372], [4.233, 7.164, 7.146], [5.162, 6.738, 9.53], [9.605, 7.366, 9.265], [10.455, 10.087, 9.569], [7.105, 10.762, 6.712], [3.611, 2.372, 8.536], [4.71, 3.982, 0.015], [4.408, 7.204, 0.969], [4.966, 0.986, 10.176], [3.345, 0.881, 3.624], [0.636, 6.58, 7.253], [9.338, 0.109, 3.13], [7.096, 4.316, 10.497], [10.388, 5.279, 10.342], [7.663, 0.946, 1.102], [4.812, 1.9, 1.817], [7.286, 4.336, 4.515], [3.377, 6.619, 4.191], [3.675, 9.401, 10.448], [2.809, 0.401, 1.024], [0.508, 1.673, 2.898], [7.799, 5.81, 8.546], [7.684, 5.691, 1.681], [5.359, 4.85, 2.542], [9.368, 3.534, 8.931], [7.113, 10.177, 9.573], [2.991, 5.49, 8.821], [5.113, 9.499, 8.226], [7.268, 3.034, 2.233], [1.03, 7.271, 4.47], [7.833, 8.098, 2.831], [9.744, 6.976, 1.205], [7.971, 1.763, 4.794], [10.082, 1.448, 0.427], [0.389, 4.268, 5.878], [10.428, 1.358, 8.595], [4.467, 0.881, 6.436], [0.976, 3.88, 8.599], [6.067, 8.557, 5.881], [8.762, 3.639, 6.534], [1.789, 6.719, 2.024], [2.799, 3.386, 3.206], [8.63, 9.385, 5.174], [9.527, 6.172, 3.67], [9.063, 6.617, 6.475], [0.805, 9.414, 1.265], [0.033, 1.616, 5.779], [5.252, 2.783, 4.182], [5.188, 4.702, 7.726], [2.549, 2.464, 5.78]], "Si": [[8.611, 6.761, 2.511], [8.461, 3.294, 4.974], [3.956, 2.327, 3.153], [7.502, 9.206, 6.295], [6.337, 3.856, 3.296], [4.728, 8.691, 6.838], [0.21, 10.83, 8.259], [8.641, 7.081, 7.94], [1.997, 6.214, 3.554], [4.453, 6.054, 8.281]]}}, "structure_relaxed_by_dft": {"cubic_cell_side_angstrom": 10.929, "positions_angstrom": {"Hf": [[2.447, 0.335, 6.141], [6.164, 0.915, 5.192], [0.907, 6.019, 9.03], [8.708, 0.351, 10.255], [7.444, 3.639, 8.323], [9.28, 2.009, 2.251], [10.923, 3.086, 10.445], [4.605, 10.677, 2.032], [10.426, 8.594, 10.904], [10.646, 6.083, 5.447], [4.328, 2.985, 6.866], [6.287, 2.418, 0.321], [2.709, 8.203, 0.856], [1.085, 3.001, 4.365], [7.659, 9.985, 2.371], [5.742, 8.735, 10.175], [0.28, 5.353, 1.46], [5.668, 5.731, 0.732], [3.024, 0.512, 9.898], [8.454, 5.848, 10.549], [10.182, 10.763, 5.055], [2.959, 3.751, 9.996], [1.513, 10.875, 2.474], [6.066, 0.666, 8.387], [2.642, 8.626, 4.443], [10.614, 2.998, 7.37]], "N": [[3.155, 9.306, 2.597], [1.193, 10.223, 4.544], [6.285, 2.415, 7.098], [7.376, 1.876, 9.495], [3.504, 9.5, 5.97], [1.591, 4.444, 0.318], [1.88, 0.028, 8.136], [6.087, 10.776, 3.496]], "O": [[7.882, 8.455, 7.698], [0.962, 4.947, 3.539], [9.728, 3.25, 3.991], [10.031, 3.722, 1.37], [6.021, 9.629, 1.069], [7.093, 7.304, 10.812], [10.43, 10.166, 6.949], [8.882, 9.645, 0.641], [1.777, 2.05, 10.284], [1.261, 7.522, 10.38], [4.152, 7.222, 7.163], [5.173, 6.762, 9.507], [9.644, 7.306, 9.226], [10.45, 10.05, 9.547], [7.072, 10.755, 6.724], [3.67, 2.327, 8.577], [4.711, 3.999, 0.004], [4.401, 7.185, 0.959], [4.997, 0.97, 10.242], [3.335, 0.877, 3.602], [0.627, 6.575, 7.221], [9.34, 0.102, 3.109], [7.099, 4.302, 10.486], [10.416, 5.274, 10.387], [7.673, 0.95, 1.075], [4.801, 1.923, 1.8], [7.291, 4.292, 4.541], [3.382, 6.627, 4.18], [3.703, 9.439, 10.512], [2.775, 0.462, 1.005], [0.499, 1.678, 2.911], [7.796, 5.792, 8.531], [7.687, 5.677, 1.661], [5.381, 4.846, 2.543], [9.406, 3.554, 8.956], [7.119, 10.177, 9.562], [2.951, 5.563, 8.888], [5.072, 9.535, 8.241], [7.278, 3.012, 2.251], [1.028, 7.284, 4.482], [7.84, 8.086, 2.837], [9.73, 6.978, 1.192], [7.981, 1.702, 4.848], [10.099, 1.423, 0.434], [0.384, 4.247, 5.897], [10.386, 1.33, 8.596], [4.464, 0.904, 6.425], [0.999, 3.906, 8.621], [6.049, 8.552, 5.912], [8.785, 3.582, 6.562], [1.763, 6.727, 2.039], [2.797, 3.397, 3.231], [8.606, 9.408, 5.169], [9.544, 6.138, 3.636], [9.047, 6.586, 6.437], [0.807, 9.415, 1.242], [0.089, 1.596, 5.81], [5.26, 2.758, 4.17], [5.078, 4.735, 7.7], [2.56, 2.479, 5.794]], "Si": [[8.608, 6.746, 2.499], [8.459, 3.243, 5.002], [3.949, 2.326, 3.143], [7.491, 9.206, 6.306], [6.343, 3.841, 3.306], [4.693, 8.73, 6.843], [0.203, 10.807, 8.247], [8.644, 7.055, 7.908], [1.989, 6.217, 3.567], [4.398, 6.1, 8.283]]}}, "run_times": ["melt and quench on the learned potential PET-MAD-S 1.6 (with VASP's single points, to correct its pressure), 6 runs (96 to 104 atoms): 7,064 to 12,936 s each on 4 vCPUs (AMD EPYC).", "r²SCAN+rVV10 relaxation in VASP, 6 runs (96 to 104 atoms): 384 to 707 s each on 16 vCPUs (AMD EPYC, Intel Xeon).", "r²SCAN response to a field in VASP, 4 runs (96 to 104 atoms): 875 to 1,916 s each on 16 vCPUs (AMD EPYC, Intel Xeon).", "r²SCAN+rVV10 force constants in VASP, 4 runs (96 to 104 atoms): 448 to 740 s each on 16 vCPUs (AMD EPYC).", "r²SCAN+rVV10 elastic constants in VASP, 6 runs (96 to 104 atoms): 861 to 1,071 s each on 16 vCPUs (AMD EPYC, Intel Xeon).", "HSE06 levels in VASP, 4 runs (96 to 104 atoms): 125 to 291 s each on 16 vCPUs (AMD EPYC, Intel Xeon).", "r²SCAN optical spectrum in VASP, 4 runs (96 to 104 atoms): 580 to 1,079 s each on 16 vCPUs (AMD EPYC, Intel Xeon)."]}